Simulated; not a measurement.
{"formula": "Ba2ZrO4", "space_group": "I4/mmm", "property": "core-level shift in X-ray photoemission", "of": {"line": "Zr 3d", "reference": "zirconium, in space group 194"}, "method": {"name": "r²SCAN without spin–orbit coupling, with a core electron taken out of one atom in a supercell of 56 atoms, and the valence electrons relaxed (ΔSCF). Our own script subtracts the reference crystal's result", "program": "VASP 6.6.1, with our DFT code and pydefect 0.10.1 for a charged supercell's images", "known_error": "In our tests on 16 lines of oxides with a gap, 11 shifts were 0.4 to 1.5 eV above the measured ones, by 1.1 on average, and the others, which were Ti's and those of the narrow-gap Bi₂O₂Se, were up to 0.8 below them."}, "notes": ["The hole leaves the supercell charged. The screening part includes a correction of +0.46 eV for its periodic images, with the electrons' permittivity of 4.1 to 4.2 that our DFT code gives in r²SCAN.", "Counted from the valence band's top, as the known error's measurements of such crystals are too, a shift tells as much of that top as of the atom's charge. Counted from the Fermi level, as most spectra are, the line would lie higher by up to that top's real distance from the conduction band. The top is r²SCAN's, whose error differs between kinds of state, so a small shift between two crystals with unlike tops may be the functional's.", "A positive shift is a higher binding energy than the reference's. The initial-state part is from the level's depth in the ground state, and the screening part is positive where the hole is screened less well than in the reference. Satellites, vibrations and surfaces are left out.", "The level's depth is from the crystal's own cell, and the screening part from two runs of the supercell with the same settings, with the hole and without. There the hole's atom is a species of its own, and the others may have softer PAW files.", "The reference was calculated at its measured structure.", "The remaining notes are on the crystal's structure and ground state.", "The gap in r²SCAN is typically 20 to 30% too narrow, by our tests."], "values": {"binding_energy_from_the_valence_band_top_eV": 179.12, "binding_energy_shift_eV": 0.32, "initial_state_part_eV": -1.91, "screening_part_eV": 2.23, "counted_from": "the valence band's top", "reference_counted_from": "the Fermi level"}, "structure": {"cell": {"a": 4.196, "c": 13.474}, "sites": [["Ba", "4e", 0, 0, 0.3527], ["Zr", "2a", 0, 0, 0], ["O", "4c", 0, 0.5, 0], ["O", "4e", 0, 0, 0.1572]], "relaxed_in": "r²SCAN", "starting_structure": "a calculated one from the Materials Project"}, "ground_state": {"method": "r²SCAN", "program": "our DFT code", "energy_above_hull_meV_per_atom": 0, "magnetic_order": "none"}, "run_times": {"this_property": ["Our DFT code, r²SCAN DFPT permittivity and Born charges with their ground state (7 atoms, 72 k-points, 72-point k-mesh for the density and further k-points of its own for the field's response): 15 s on 4 vCPUs (AMD EPYC).", "pydefect, image-charge correction: 2 s on 4 vCPUs (AMD EPYC).", "Its runs, timed or not, include those on its reference."]}}